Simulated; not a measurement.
{"material": "amorphous SiO₂/largely crystalline HfO₂ with an oxide layer of 75% Gd and 25% Ba", "family": "dipole layers between amorphous silica and largely crystalline hafnia", "design": {"dopant": "Ba", "codopant": "Gd", "share": 75}, "added_cations_1e14_per_cm2": {"Ba": 1.81, "Gd": 5.44}, "method": "Learned potentials made this structure. NEP89 quenched the two films, and PET-MAD relaxed them, and then, with every mass set to 25 u, melted the middle of the stack at 5000 K, held it at 3200 K for 4.5 ps, cooled it to 1400 K in 9 ps and then to 100 K, and relaxed it. r²SCAN in VASP at 420 eV (PAW, Γ point, dipole correction) then relaxed it for up to 12 steps, towards 0.12 eV/Å. Atoms tagged 0 stayed where the potentials put them, and those tagged 2 moved as one body. A threshold shift is the vacuum step of a blank, which is the same stack with a layer of HfO₂, less this stack's. The learned potential is poor for open 4f shells, so it melted Y in place of Gd, and only the DFT relaxation tells the two apart. There Gd is trivalent, with its 4f electrons held in the core, so their levels are left out of the gap. Our DFT code has no PAW file of Eu, Gd or Yb with 4f in the core, so VASP calculated these cells. The undoped ones are our DFT code's.", "check_against_measurements": "This method missed its check: for six elements, differences between mean shifts were 0.32 V off, where 0.25 was allowed and predicting no change gives 0.44. That supports a large change's direction, and not its size. The other quantities are unchecked. No measured shift was compared for Ba. Measured with Gd alone, in other stacks: about −0.35 V from a cap of unknown dose, though +0.11 V without the gate's silicon overlayer (Caraveo-Frescas et al., Applied Physics Letters, 2012).", "limits": "There is no silicon channel, gate metal or fixed charge, and the layer was put at the interface by hand. The potentials have no explicit long-range electrostatics. PET-MAD's energies favour large dipoles more than r²SCAN's do, so it probably exaggerates differences between layers. The slab's free faces can set its gap. The melt's height is fixed by an assumed volume for each oxide, which the added thickness mostly repeats.", "note": "This is one small glass. Its step scatters from glass to glass by 0.6 to 1.2 V, depending on the layer, so only the mean of many is a prediction. A state's shares are of its weight inside VASP's PAW spheres, and another division would give other shares.", "zero_of_the_shifts": "The blank only adds HfO₂ to HfO₂, which should shift nothing, yet its vacuum step lies 0.26 ± 0.05 V from that of the stack with no layer, for an unknown cause. So the zero of these shifts is unsure by about that much, and those from the blank were mostly more negative than the measured ones.", "threshold_shift_of_all_cells_V": {"mean": -0.857, "standard_error": 0.074, "cells": 128, "mean_from_the_stack_with_no_layer": -0.592}, "r2SCAN": {"vacuum_step_hafnia_less_silica_eV": -0.508, "slab_gap_eV": 4.317, "highest_filled_state_shares": {"O": 0.94, "Si": 0.0, "Hf": 0.05, "Gd": 0.01, "Ba": 0.0}, "lowest_empty_state_shares": {"O": 0.37, "Si": 0.14, "Hf": 0.1, "Gd": 0.37, "Ba": 0.02}, "threshold_shift_V": -1.119, "largest_force_left_eV_per_angstrom": 0.077, "dopants": {"Ba": {"effective_coordination_number": 7.11, "oxygen_bond_angstrom": 2.828, "share_of_its_oxygens_on_Si": 0.73, "share_of_its_oxygens_on_Hf": 0.53}, "Gd": {"effective_coordination_number": 5.32, "oxygen_bond_angstrom": 2.276, "share_of_its_oxygens_on_Si": 0.46, "share_of_its_oxygens_on_Hf": 0.54}}, "Si_O_Si_bridges": 40, "oxygens_on_one_Si": 16, "O_O_bonds": 0}, "structure_from_the_learned_potentials": {"cell_angstrom": [10.5, 10.5, 29.0], "elements": "O O O Si O Si Si Si O O O O O O Si O Si Si O O O O O O Si O Si O O Si Si Si O Si O O O Si Si O O O O O O O O Si O O O Si O Si O O O O O O Si O Si O Si O Si O Si O Si O O O O O O O Hf O O O O O O Hf Hf Hf O Hf O Hf O O Hf O O O O O O O O O O Hf O O Hf O O O O Hf O Hf Hf O O O O Hf O Hf O O Hf O O O Hf Hf O O Hf Hf Hf Hf O Hf Hf O O Hf Gd O Gd O O Gd Gd O Ba O O O Gd Ba O Gd O O O", "tags": "1010001111111110011110001100010101011111001110111010111000000010011100001121121121221222111112221212112112221122111122222121122111112122222122211111111111111111111", "positions_angstrom": [[7.015, 0.043, 11.867], [4.009, 0.845, 5.602], [2.339, 1.15, 12.876], [4.506, 9.771, 5.717], [3.148, 3.468, 6.07], [2.521, 4.906, 6.666], [3.429, 4.911, 9.637], [8.228, 3.1, 8.673], [4.049, 1.113, 16.018], [9.81, 4.889, 11.294], [9.69, 1.139, 16.301], [2.818, 9.153, 12.007], [1.962, 4.634, 10.325], [0.772, 7.646, 12.622], [5.092, 0.973, 14.807], [4.399, 2.02, 7.962], [7.486, 9.611, 5.909], [5.411, 2.709, 8.974], [4.419, 0.689, 11.402], [4.444, 3.62, 9.978], [0.417, 10.226, 11.806], [7.993, 0.663, 5.768], [10.472, 0.589, 6.152], [8.596, 8.468, 5.494], [5.907, 0.378, 10.79], [7.189, 5.653, 10.234], [9.773, 7.464, 6.05], [3.448, 8.718, 5.006], [9.188, 4.302, 8.18], [3.482, 0.043, 12.519], [3.411, 1.947, 6.665], [8.171, 4.593, 11.108], [0.634, 7.739, 5.161], [0.762, 1.226, 12.377], [2.069, 1.305, 7.323], [4.481, 10.24, 13.796], [6.154, 7.685, 11.485], [1.241, 8.763, 11.585], [0.785, 4.123, 11.446], [8.254, 3.196, 10.273], [2.666, 6.396, 5.958], [0.243, 10.16, 8.548], [9.04, 8.584, 10.05], [6.669, 3.372, 8.182], [0.578, 2.47, 11.35], [9.349, 5.873, 5.978], [5.753, 9.785, 9.64], [0.671, 5.715, 16.632], [1.107, 8.28, 10.035], [8.902, 1.745, 8.046], [6.161, 1.775, 10.032], [9.834, 4.478, 6.691], [4.401, 6.003, 10.399], [10.126, 0.336, 14.95], [10.393, 1.474, 13.75], [1.863, 9.152, 6.846], [10.144, 7.732, 7.627], [6.03, 9.548, 5.136], [9.42, 3.087, 5.886], [0.948, 4.583, 6.84], [9.185, 1.55, 6.446], [3.348, 5.159, 8.023], [5.91, 6.75, 10.185], [7.209, 9.273, 7.472], [2.166, 7.961, 5.732], [9.056, 9.763, 14.467], [10.29, 8.648, 9.047], [7.318, 4.353, 12.468], [1.078, 0.036, 7.208], [4.611, 9.432, 7.315], [5.838, 8.989, 8.27], [5.655, 7.423, 8.658], [8.38, 0.586, 19.647], [3.109, 9.296, 17.775], [1.719, 4.287, 23.941], [6.536, 0.478, 15.401], [10.02, 4.568, 16.56], [4.158, 0.778, 23.991], [1.879, 8.816, 16.292], [8.357, 4.252, 20.165], [1.754, 2.541, 21.985], [0.708, 2.54, 18.317], [1.718, 0.787, 23.938], [6.97, 7.782, 23.942], [0.563, 0.801, 20.255], [5.595, 4.281, 22.468], [0.347, 4.284, 22.466], [8.264, 6.03, 23.566], [0.632, 4.244, 20.335], [7.216, 2.503, 19.832], [5.903, 7.738, 20.275], [2.18, 6.081, 19.883], [5.904, 0.853, 20.33], [4.16, 4.28, 23.992], [5.595, 0.78, 22.469], [9.408, 0.783, 23.994], [7.232, 8.116, 13.986], [1.756, 9.532, 21.984], [8.561, 8.924, 17.347], [9.411, 4.282, 23.992], [0.556, 9.586, 18.202], [3.148, 7.86, 19.975], [9.727, 2.535, 22.176], [3.073, 0.712, 19.809], [1.86, 5.295, 15.664], [8.262, 9.53, 23.567], [9.732, 9.535, 22.178], [4.479, 2.53, 22.178], [7.037, 9.55, 19.887], [5.876, 4.222, 20.379], [7.005, 6.033, 21.983], [9.73, 6.033, 22.173], [3.486, 5.903, 18.274], [4.634, 4.312, 18.778], [0.598, 7.754, 20.182], [9.841, 4.248, 18.766], [8.261, 2.532, 23.569], [4.48, 9.529, 22.176], [7.006, 9.527, 21.985], [6.97, 4.284, 23.939], [1.72, 7.781, 23.935], [9.955, 0.912, 18.452], [1.756, 6.029, 21.98], [9.772, 7.809, 18.504], [3.189, 4.296, 20.26], [4.48, 6.03, 22.176], [0.344, 0.786, 22.468], [5.963, 9.644, 18.242], [5.708, 8.046, 16.033], [3.336, 2.814, 18.197], [1.989, 9.492, 19.795], [2.069, 2.54, 19.859], [9.412, 7.78, 23.988], [8.385, 7.985, 19.934], [0.347, 7.781, 22.464], [5.598, 7.779, 22.469], [3.011, 6.029, 23.564], [3.01, 2.532, 23.567], [4.16, 7.779, 23.992], [7.3, 6.067, 19.871], [3.012, 9.529, 23.566], [7.004, 2.53, 21.986], [6.967, 0.781, 23.939], [7.376, 9.138, 15.739], [5.119, 7.74, 13.908], [4.327, 5.712, 13.415], [2.144, 6.244, 13.709], [5.248, 2.39, 14.008], [2.987, 7.932, 14.971], [4.581, 0.866, 18.193], [4.812, 7.699, 18.169], [1.141, 10.313, 15.278], [1.928, 2.666, 15.793], [1.437, 4.39, 12.88], [6.088, 5.789, 18.312], [8.67, 2.625, 18.279], [8.172, 8.801, 12.08], [7.77, 3.002, 15.907], [0.889, 5.767, 18.28], [5.211, 3.985, 12.499], [8.832, 6.024, 18.438], [5.995, 2.71, 18.209], [0.392, 7.351, 16.474]]}, "structure_after_r2SCAN": {"cell_angstrom": [10.5, 10.5, 29.0], "elements": "O O O Si O Si Si Si O O O O O O Si O Si Si O O O O O O Si O Si O O Si Si Si O Si O O O Si Si O O O O O O O O Si O O O Si O Si O O O O O O Si O Si O Si O Si O Si O Si O O O O O O O Hf O O O O O O Hf Hf Hf O Hf O Hf O O Hf O O O O O O O O O O Hf O O Hf O O O O Hf O Hf Hf O O O O Hf O Hf O O Hf O O O Hf Hf O O Hf Hf Hf Hf O Hf Hf O O Hf Gd O Gd O O Gd Gd O Ba O O O Gd Ba O Gd O O O", "tags": "1010001111111110011110001100010101011111001110111010111000000010011100001121121121221222111112221212112112221122111122222121122111112122222122211111111111111111111", "positions_angstrom": [[6.892, 0.083, 11.902], [4.009, 0.845, 5.602], [2.234, 1.209, 12.587], [4.506, 9.771, 5.717], [3.148, 3.468, 6.07], [2.521, 4.906, 6.666], [3.428, 4.956, 9.617], [8.234, 3.098, 8.678], [3.874, 1.272, 15.593], [9.823, 4.973, 11.157], [9.619, 1.278, 15.925], [2.689, 9.155, 11.867], [1.965, 4.721, 10.283], [0.535, 7.769, 12.512], [4.995, 1.08, 14.472], [4.399, 2.02, 7.962], [7.486, 9.611, 5.909], [5.417, 2.729, 8.949], [4.286, 0.65, 11.115], [4.454, 3.674, 9.922], [0.317, 10.287, 11.546], [7.993, 0.663, 5.768], [10.472, 0.589, 6.152], [8.596, 8.468, 5.494], [5.866, 0.414, 10.755], [7.075, 5.576, 10.275], [9.773, 7.464, 6.05], [3.448, 8.718, 5.006], [9.188, 4.302, 8.18], [3.36, 0.078, 12.277], [3.411, 1.947, 6.665], [8.207, 4.616, 11.107], [0.634, 7.739, 5.161], [0.671, 1.296, 12.076], [2.069, 1.305, 7.323], [4.389, 10.318, 13.52], [6.137, 7.72, 11.432], [1.112, 8.806, 11.451], [0.756, 4.146, 11.312], [8.254, 3.212, 10.278], [2.666, 6.396, 5.958], [0.243, 10.16, 8.548], [9.0, 8.581, 10.0], [6.684, 3.37, 8.157], [0.532, 2.53, 11.033], [9.349, 5.873, 5.978], [5.838, 9.821, 9.6], [0.547, 5.841, 16.23], [1.08, 8.222, 9.935], [8.902, 1.745, 8.046], [6.16, 1.834, 10.044], [9.834, 4.478, 6.691], [4.373, 6.051, 10.375], [10.002, 0.445, 14.599], [10.239, 1.578, 13.389], [1.863, 9.152, 6.846], [10.144, 7.732, 7.627], [6.03, 9.548, 5.136], [9.42, 3.087, 5.886], [0.948, 4.583, 6.84], [9.185, 1.55, 6.446], [3.348, 5.159, 8.023], [5.892, 6.77, 10.17], [7.209, 9.273, 7.472], [2.166, 7.961, 5.732], [8.877, 9.905, 14.191], [10.251, 8.646, 9.015], [7.466, 4.393, 12.529], [1.078, 0.036, 7.208], [4.611, 9.432, 7.315], [5.838, 8.989, 8.27], [5.655, 7.423, 8.658], [8.299, 0.693, 19.25], [3.018, 9.436, 17.367], [1.634, 4.356, 23.441], [6.398, 0.584, 15.138], [9.926, 4.667, 16.126], [4.073, 0.846, 23.491], [1.734, 8.938, 15.935], [8.257, 4.332, 19.688], [1.669, 2.609, 21.484], [0.59, 2.611, 17.876], [1.633, 0.856, 23.438], [6.886, 7.85, 23.442], [0.477, 0.864, 19.785], [5.511, 4.35, 21.968], [0.262, 4.352, 21.966], [8.179, 6.099, 23.066], [0.546, 4.331, 19.849], [7.114, 2.577, 19.353], [5.821, 7.837, 19.785], [2.085, 6.125, 19.43], [5.823, 0.898, 19.825], [4.076, 4.348, 23.492], [5.51, 0.848, 21.969], [9.324, 0.851, 23.494], [7.209, 8.107, 13.922], [1.671, 9.6, 21.484], [8.522, 9.154, 17.108], [9.326, 4.35, 23.491], [0.494, 9.651, 17.762], [3.019, 7.919, 19.519], [9.642, 2.603, 21.676], [2.976, 0.803, 19.378], [1.802, 5.408, 15.358], [8.177, 9.598, 23.067], [9.647, 9.604, 21.678], [4.394, 2.598, 21.678], [7.019, 9.62, 19.395], [5.784, 4.294, 19.9], [6.921, 6.101, 21.482], [9.645, 6.101, 21.672], [3.352, 5.939, 17.825], [4.528, 4.37, 18.318], [0.5, 7.847, 19.744], [9.727, 4.318, 18.311], [8.176, 2.6, 23.068], [4.396, 9.597, 21.676], [6.922, 9.595, 21.485], [6.885, 4.352, 23.438], [1.635, 7.849, 23.435], [9.843, 0.978, 18.028], [1.672, 6.097, 21.479], [9.703, 7.867, 18.135], [3.104, 4.359, 19.808], [4.396, 6.098, 21.675], [0.26, 0.854, 21.968], [6.008, 9.727, 17.695], [5.538, 8.153, 15.735], [3.222, 2.894, 17.75], [1.909, 9.586, 19.344], [1.975, 2.617, 19.387], [9.327, 7.849, 23.488], [8.301, 8.02, 19.533], [0.262, 7.85, 21.963], [5.514, 7.848, 21.968], [2.926, 6.098, 23.064], [2.926, 2.6, 23.067], [4.076, 7.848, 23.492], [7.194, 6.13, 19.392], [2.927, 9.597, 23.066], [6.919, 2.599, 21.486], [6.882, 0.849, 23.438], [7.189, 9.264, 15.605], [5.055, 7.848, 13.624], [4.282, 5.762, 13.228], [2.084, 6.327, 13.418], [5.226, 2.462, 13.64], [2.873, 8.03, 14.677], [4.495, 0.927, 17.744], [4.666, 7.764, 17.777], [1.009, 10.38, 14.848], [1.778, 2.786, 15.373], [1.352, 4.32, 12.781], [5.972, 5.846, 17.851], [8.571, 2.691, 17.841], [8.23, 8.895, 12.122], [7.724, 3.144, 15.391], [0.733, 5.917, 17.872], [5.287, 4.132, 12.261], [8.716, 6.114, 17.983], [5.898, 2.807, 17.743], [0.251, 7.463, 16.043]]}, "run_times": ["melt and quench of 2 cells with the learned potential PET-MAD, 64 runs (163 atoms): 2,073 to 5,103 s each on 4 vCPUs (AMD EPYC, Intel Xeon).", "r²SCAN relaxation in VASP, 128 runs (163 atoms): 1,079 to 4,768 s each on 16 vCPUs (AMD EPYC, Intel Xeon).", "HSE06 single point in VASP, 4 runs (163 atoms): 1,829 to 2,457 s each on 16 vCPUs (AMD EPYC, Intel Xeon)."]}